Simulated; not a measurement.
{"material": "amorphous La₂Si₂O₇", "defect": "Cu in place of Si", "method": "These results are calculated by density functional theory, in the hybrid HSE06 unless a key names another functional. The film is modelled by 6 periodic cells, with no surface, which were chosen from 8 for a low energy, a wide gap and few dangling bonds. First the learned potential PET-MAD-S 1.6 quenched them from the melt at about 70 K/ps, with springs to keep hot anions from pairing. r²SCAN then aged each by keeping whichever of over 100 local disturbances lowered it, and r²SCAN+rVV10 relaxed it to zero stress. Plain r²SCAN then relaxed its atoms once more. Each site is a random Si atom of a cell. The film only relaxes about the defect, and isn't melted or annealed with it, so an impurity that was there during growth may be bonded otherwise. Our plane-wave PAW DFT code relaxed each charge at fixed volume and spin, first in r²SCAN (500 eV) from distorted starts and from the neighbouring charges' structures, and then in HSE06 (450 eV) from the best of those, and at some sites also from the bond that two holes make in the cell with nothing added, at Γ. Spin–orbit coupling and zero-point motion are left out. Charged cells have Kumagai and Oba's correction, and vertical levels that of Gake et al., both in our own code, with the film's dielectric constants from perturbation theory in r²SCAN, at Γ in one to three of its cells. A carrier that is trapped away from the defect gets a point charge of its own, even in a neutral cell. Where such a neutral has one pair and no spin, the defect's point charge is shifted by the dipole of the ions' moves. With a distant carrier the correction is rough, and can be off by more than the error stated below.", "known_error": "In our tests, mostly on vacancies, H and main-group guests in oxides and nitrides, a site's thermodynamic level in HSE06 moved by 0.05 eV in VASP at the same structures (root mean square), by 0.2 in a cell four times as large, and by 0.2 with 60% more starts, which moved a mean of six sites by 0.1. Most hardly moved, and a few by 1 eV or more. Those starts moved HSE06's vertical levels by 0.4 eV, and formation energies in both HSE06 and r²SCAN by 0.2, apart from two sites in Si₃N₄. Where we compared them, HSE06's gaps of such cells lay from about 1.5 eV under measured ones (SiO₂ and AlN) to about 1 over (Nb₂O₅), so whether a level near an edge is in a real film's gap isn't settled.", "check_against_measurements": "In HSE06, eleven vertical levels in amorphous oxides were 0.9 eV from measured absorption, photoemission and detrapping energies (root mean square), which misses our bar of 0.6, though an absorption also has the attraction that these leave out. The error in a change was 1.2 eV, against 2.1 for predicting none. HSE06's thermodynamic levels in two silicate glasses failed against redox potentials in melts: under 80% of pairs were in order, and changes were worse than predicting none. A melt compensates each charge and these cells don't, and the errors follow the defect's charge, by about 1 eV for each unit.", "definitions": "A level is the Fermi level at which two relaxed charges are equal in energy, whatever barrier lies between them. A vertical level keeps the atoms of its first charge, and has no attraction between electron and hole. Each method's edges are its own highest filled and lowest empty levels of the same cell with nothing added. They can be tail states, and they and the film's own traps can lie on the miscoordinated atoms that a fast quench leaves. U is the level at which a charge gains an electron less that at which it loses one. It is given only at sites where every carrier is on or beside the defect, and the spin on the Cu changes in both steps with no bond between anions made or broken, so its mean needn't be the difference of the mean levels. A carrier counts as spread if under about half of it lies in a sphere of 15 atoms' volume. So small a cell can't hold a shallow, hydrogen-like state. A state with no unpaired electron is spin-restricted. Some vertical levels' final states were also tried with two unpaired electrons, of parallel or opposed spins, and the lowest that is on or beside the defect counts. Each method has its own state of each charge, which is the lowest that it found before any correction, except that one with a spread carrier has to be 0.7 eV lower to count, and one with a carrier trapped elsewhere 0.5 eV. Charges that weren't tried can be lower, as the film itself can trap further carriers. A bond is any contact within 0.45 Å of the covalent radii's sum that no third atom bridges at over 80°. But two cations, or two anions, that have two N or O neighbours in common count as bonded only if they share a filled orbital near the gap. Formation energies have the Fermi level at the method's own valence edge, and exchange atoms with fcc Cu and Si. They leave out what the glass itself gained, where undoing the defect shows a gain. If the Cu held all the change, its formal valence would be the charge plus 4. An atom's spin or share is that in its Voronoi cell. Where a state lists contacts between the film's cations, two that have an N or O neighbour in common appear only if they share a filled orbital near the gap. A real bond can be missing from that list.", "charges_tried": ["0", "−1", "−2", "−3"], "site": "5 of 6", "place_angstrom": [0.93, 11.26, 5.9], "bonds_of_the_Si_that_was_there_in_r2scan": "O at 1.56, O at 1.62, O at 1.66, O at 1.68 Å", "the_host_cells_atoms_by_number_of_bonds_in_r2scan": {"La": {"7": 4, "8": 13, "9": 3}, "O": {"2": 2, "3": 37, "4": 31}, "Si": {"4": 20}}, "structure_before_relaxing_made_from_the_r2scan_host": {"lattice_angstrom": [[11.786, 0.058, 0.11], [0.051, 11.281, -0.24], [0.107, -0.241, 11.636]], "positions_angstrom": {"La1": [4.78, 4.21, 3.66], "La2": [4.64, 8.33, 8.77], "La3": [4.33, 10.48, 3.99], "La4": [0.31, 7.92, 4.21], "La5": [5.18, 3.74, 9.41], "La6": [7.48, 11.22, 8.01], "La7": [5.59, -0.11, 11.48], "La8": [0.71, 4.44, 2.29], "La9": [8.58, 6.7, 8.09], "La10": [9.68, 0.58, 11.57], "La11": [11.52, 8.8, 8.54], "La12": [2.45, 5.19, 6.98], "La13": [11.77, 4.0, 9.86], "La14": [10.41, 7.96, 0.88], "La15": [6.3, 6.34, 0.72], "La16": [2.99, 0.35, 8.51], "La17": [12.07, 11.17, 2.31], "La18": [8.87, 5.41, 3.88], "La19": [8.49, 3.2, 6.7], "La20": [7.99, 10.57, 2.6], "O21": [4.79, 10.36, 1.65], "O22": [6.49, 4.02, 1.76], "O23": [2.78, 7.4, 10.29], "O24": [6.23, 8.9, 3.96], "O25": [8.56, 5.87, 1.37], "O26": [8.06, 9.65, 6.59], "O27": [0.55, 6.13, 5.84], "O28": [2.44, 9.76, 0.33], "O29": [11.92, 0.78, 7.49], "O30": [6.97, 8.13, 9.32], "O31": [4.5, 5.45, 10.89], "O32": [4.48, 1.74, 5.13], "O33": [2.77, 1.44, 0.52], "O34": [9.53, 3.14, 4.54], "O35": [11.97, 8.89, 2.26], "O36": [10.41, 8.49, 6.34], "O37": [2.8, 3.29, 2.46], "O38": [3.59, 2.59, 7.53], "O39": [2.21, 9.66, 9.34], "O40": [0.2, 4.15, 7.41], "O41": [1.77, 1.69, 9.85], "O42": [11.02, 6.5, 8.27], "O43": [6.56, 6.21, 3.85], "O44": [0.2, 0.73, 0.2], "O45": [4.75, 5.94, 8.18], "O46": [3.5, 8.15, 1.96], "O47": [9.35, 1.18, 7.39], "O48": [9.44, 8.17, 9.94], "O49": [12.16, 8.43, 10.85], "O50": [7.64, 8.42, 0.37], "O51": [4.57, 5.13, 5.78], "O52": [6.71, 3.13, 4.75], "O53": [9.6, 1.11, 2.65], "O54": [2.24, 4.91, 9.64], "O55": [4.41, 5.82, 2.05], "O56": [9.76, 5.34, 6.28], "O57": [11.77, 2.39, 3.24], "O58": [9.77, 10.25, 0.97], "O59": [2.67, 7.62, 7.2], "O60": [8.24, 7.52, 5.2], "O61": [10.84, 5.45, 0.23], "O62": [4.05, 9.81, 6.74], "O63": [7.81, 10.37, 10.43], "O64": [10.66, 1.94, 9.59], "O65": [0.79, 3.28, 0.23], "O66": [5.9, 7.36, 6.23], "O67": [2.18, 6.11, 0.66], "O68": [10.77, 6.39, 3.15], "O69": [6.58, 1.52, 6.77], "O70": [6.47, 0.42, 4.32], "O71": [4.89, 1.89, 2.09], "O72": [7.13, 4.95, 10.31], "O73": [6.96, 5.07, 7.14], "O74": [2.68, 8.84, 4.7], "O75": [7.47, 2.58, 9.24], "O76": [2.68, 0.6, 3.01], "O77": [1.42, 9.88, 6.72], "O78": [2.5, 3.5, 5.28], "O79": [9.9, 3.74, 2.1], "O80": [10.26, 10.76, 8.91], "O81": [7.21, 1.38, 1.05], "O82": [5.1, -0.34, 9.29], "O83": [2.03, 6.26, 3.23], "O84": [5.51, 2.39, 11.3], "O85": [0.24, 10.82, 4.57], "O86": [9.04, 3.42, 11.34], "O87": [2.29, 0.83, 6.03], "O88": [9.29, 4.47, 8.9], "O89": [9.38, 9.58, 4.1], "O90": [4.91, 8.66, 11.22], "Si91": [6.12, 2.6, 1.15], "Si92": [6.63, 7.56, 4.73], "Si93": [2.94, 5.83, 10.77], "Si94": [3.02, 6.6, 2.03], "Si95": [10.56, 0.88, 8.4], "Si96": [10.17, 2.49, 3.23], "Si97": [5.58, 5.83, 6.78], "Si98": [6.15, 1.7, 5.23], "Si99": [3.16, 2.26, 5.98], "Si100": [2.76, 8.93, 6.3], "Si101": [3.22, 1.8, 2.07], "Si102": [3.91, 9.25, 0.87], "Si103": [1.92, 8.78, 10.65], "Si104": [1.44, 1.59, 11.42], "Si105": [9.08, 8.95, 5.56], "Si106": [8.24, 3.81, 9.94], "Si107": [8.0, 8.72, 10.49], "Si108": [11.24, 5.53, 6.93], "Si109": [9.53, 4.71, 0.82], "Cu110": [0.93, 11.26, 5.9]}}, "gap_in_hse06_ev": 5.53, "gap_in_r2scan_ev": 4.51, "levels": [{"charges": "0/−1", "above_valence_edge_in_hse06_ev": 2.14, "below_conduction_edge_in_hse06_ev": 3.39, "above_valence_edge_in_r2scan_ev": 1.15, "notes_on_hse06": ["Here a carrier lies mainly on the film's atoms beyond the defect's first neighbours at charge 0, in a trap that the film has anyway or that the defect made."]}, {"charges": "−1/−2", "above_valence_edge_in_hse06_ev": 1.41, "below_conduction_edge_in_hse06_ev": 4.12, "above_valence_edge_in_r2scan_ev": 1.14, "notes_on_hse06": ["Here the spin changes on the atoms beside the Cu, and hardly on the Cu itself."]}, {"charges": "−2/−3", "above_valence_edge_in_hse06_ev": 3.37, "below_conduction_edge_in_hse06_ev": 2.16, "above_valence_edge_in_r2scan_ev": 2.7}, {"charges": "0/−2", "above_valence_edge_in_hse06_ev": 1.77, "below_conduction_edge_in_hse06_ev": 3.76, "above_valence_edge_in_r2scan_ev": 1.15, "notes_on_hse06": ["Here a carrier lies mainly on the film's atoms beyond the defect's first neighbours at charge 0, in a trap that the film has anyway or that the defect made."]}], "vertical_levels": [{"from_charge": "−1", "to_charge": "−2", "above_valence_edge_in_hse06_ev": 2.99, "below_conduction_edge_in_hse06_ev": 2.54}, {"from_charge": "−2", "to_charge": "−1", "above_valence_edge_in_hse06_ev": 0.21, "below_conduction_edge_in_hse06_ev": 5.32}, {"from_charge": "−2", "to_charge": "−3", "above_valence_edge_in_hse06_ev": 5.02, "below_conduction_edge_in_hse06_ev": 0.51}, {"from_charge": "−3", "to_charge": "−2", "above_valence_edge_in_hse06_ev": 1.69, "below_conduction_edge_in_hse06_ev": 3.84}], "states_in_hse06": [{"charge": "0", "unpaired_electrons": 1, "carriers": "some trapped elsewhere in the film", "lowest_of_the_charges_tried_at_fermi_levels": "below 1.77 eV", "formation_energy_in_r2scan_ev": 7.86, "correction_included_in_hse06_ev": 0.1, "bonds_of_the_added_Cu": "O at 1.80, O at 1.90, O at 1.99, O at 2.13 Å", "new_bonds_between_anions": ["O35–O58 at 1.45 Å"], "atoms_with_most_spin": [{"atom": "Cu110", "spin": 0.76}], "trapped_pairs": [{"what": "two holes, in a new bond", "mainly_on": [{"atom": "O35", "from_the_added_atom_angstrom": 4.4, "bonds": "O at 1.45, La at 2.33, La at 2.46, La at 2.56 Å"}, {"atom": "O58", "from_the_added_atom_angstrom": 4.4, "bonds": "O at 1.45, La at 2.45, La at 2.45 Å"}]}], "other_minima": [{"uncorrected_energy_over_this_in_hse06_ev": 1.24, "unpaired_electrons": 3}, {"uncorrected_energy_over_this_in_hse06_ev": 1.24, "unpaired_electrons": 1}, {"uncorrected_energy_over_this_in_hse06_ev": 1.29, "unpaired_electrons": 3}, {"uncorrected_energy_over_this_in_hse06_ev": 1.31, "unpaired_electrons": 1}, {"uncorrected_energy_over_this_in_hse06_ev": 1.39, "unpaired_electrons": 3}, {"uncorrected_energy_over_this_in_hse06_ev": 1.4, "unpaired_electrons": 1}, {"uncorrected_energy_over_this_in_hse06_ev": 2.12, "unpaired_electrons": 3}, {"uncorrected_energy_over_this_in_hse06_ev": 2.24, "unpaired_electrons": 1}], "unpaired_electrons_tried_in_either_method": [1, 3], "starts": {"HSE06": 9, "r²SCAN": 22}, "largest_force_ev_per_angstrom": 0.025, "relaxed_positions_of_atoms_that_moved_over_0.15_angstrom": {"La1": [4.9, 4.37, 3.62], "La3": [4.17, 10.59, 4.19], "La4": [0.52, 8.05, 4.25], "La6": [7.74, 11.18, 7.83], "La7": [5.57, -0.21, 11.6], "La9": [8.43, 6.57, 8.49], "La10": [9.49, 0.83, 11.52], "La11": [11.42, 8.96, 8.45], "La14": [10.29, 7.71, 0.81], "La15": [6.24, 6.49, 0.56], "La17": [12.5, 11.4, 2.3], "La19": [8.63, 3.22, 6.62], "La20": [8.1, 10.38, 3.19], "O21": [4.44, 10.39, 1.79], "O22": [6.25, 4.15, 1.49], "O26": [8.42, 8.81, 7.47], "O27": [0.59, 6.31, 5.92], "O28": [2.34, 9.85, 0.2], "O29": [12.08, 0.35, 7.97], "O30": [6.9, 7.86, 9.95], "O32": [4.62, 1.93, 5.16], "O33": [2.44, 1.42, 0.8], "O35": [11.57, 9.13, 2.13], "O36": [10.61, 8.72, 6.04], "O37": [2.91, 3.5, 2.44], "O38": [3.71, 2.69, 7.61], "O39": [2.04, 9.57, 9.26], "O40": [0.18, 4.33, 7.44], "O42": [10.84, 6.67, 8.23], "O43": [6.7, 6.27, 3.83], "O44": [-0.03, 0.77, 0.17], "O45": [5.07, 5.96, 8.23], "O46": [2.89, 8.25, 2.0], "O47": [9.61, 1.26, 7.39], "O48": [9.42, 8.13, 10.25], "O50": [7.86, 8.69, 0.75], "O52": [6.82, 3.19, 4.61], "O53": [9.53, 1.01, 2.51], "O55": [4.48, 6.21, 2.11], "O58": [10.23, 9.31, 2.66], "O59": [3.04, 7.42, 7.3], "O60": [8.35, 7.86, 4.91], "O61": [10.71, 5.41, 0.11], "O62": [3.99, 9.76, 6.9], "O65": [0.64, 3.31, 0.25], "O66": [6.1, 7.36, 6.21], "O68": [10.87, 6.33, 2.99], "O69": [6.84, 1.48, 6.59], "O70": [6.41, 0.49, 4.15], "O72": [7.2, 4.89, 10.18], "O73": [7.1, 5.04, 7.01], "O74": [2.98, 8.58, 4.79], "O75": [7.51, 2.41, 9.23], "O76": [2.77, 0.9, 3.25], "O77": [1.32, 9.26, 6.64], "O80": [9.97, 10.87, 9.04], "O81": [7.15, 1.58, 0.8], "O82": [5.03, -0.58, 9.48], "O84": [5.27, 2.33, 11.15], "O85": [0.8, 10.42, 4.18], "O87": [2.58, 0.81, 6.18], "O88": [9.35, 4.31, 8.88], "O89": [8.55, 10.4, 5.46], "O90": [4.84, 8.46, 11.56], "Si91": [5.96, 2.7, 0.93], "Si95": [10.67, 0.86, 8.54], "Si96": [10.11, 2.4, 3.11], "Si98": [6.26, 1.78, 5.11], "Si100": [2.84, 8.72, 6.38], "Si101": [3.23, 1.96, 2.14], "Si102": [3.67, 9.24, 0.99], "Si104": [1.27, 1.61, 11.46], "Si105": [9.04, 8.95, 5.97], "Si107": [8.01, 8.75, 10.78], "Si108": [11.22, 5.71, 6.94], "Cu110": [0.79, 11.02, 5.87]}}, {"charge": "−1", "unpaired_electrons": 2, "carriers": "on or beside the defect", "formation_energy_in_r2scan_ev": 9.02, "correction_included_in_hse06_ev": 0.05, "bonds_of_the_added_Cu": "O at 1.77, O at 1.88, O at 1.98, O at 2.07 Å", "atoms_with_most_spin": [{"atom": "O85", "spin": 0.9, "from_the_added_atom_angstrom": 1.8, "bonds": "Cu at 1.77, La at 2.36, La at 2.88 Å"}, {"atom": "Cu110", "spin": 0.81}, {"atom": "O77", "spin": 0.1, "from_the_added_atom_angstrom": 2.0, "bonds": "Si at 1.66, Cu at 1.98, La at 2.50, La at 2.80 Å"}], "other_minima": [{"uncorrected_energy_over_this_in_hse06_ev": 0.11, "unpaired_electrons": 2, "carriers": "some trapped elsewhere in the film"}, {"uncorrected_energy_over_this_in_hse06_ev": 0.4, "unpaired_electrons": 0}, {"uncorrected_energy_over_this_in_hse06_ev": 2.51, "unpaired_electrons": 2, "carriers": "some trapped elsewhere in the film"}], "unpaired_electrons_tried_in_either_method": [0, 2], "starts": {"HSE06": 5, "r²SCAN": 30}, "largest_force_ev_per_angstrom": 0.032, "relaxed_positions_of_atoms_that_moved_over_0.15_angstrom": {"La2": [4.6, 8.44, 8.59], "La9": [8.64, 6.57, 8.32], "La10": [9.43, 0.49, 11.75], "La11": [11.4, 8.97, 8.59], "La15": [6.25, 6.2, 0.8], "La16": [2.84, 0.4, 8.45], "La17": [12.45, 11.13, 2.08], "La20": [8.3, 10.55, 3.16], "O21": [4.6, 10.36, 1.59], "O26": [7.92, 10.08, 5.97], "O28": [2.31, 9.63, 0.33], "O29": [12.02, 0.23, 8.15], "O30": [7.02, 8.31, 9.05], "O33": [2.49, 1.34, 0.72], "O35": [11.89, 8.95, 2.14], "O36": [9.68, 8.44, 7.07], "O38": [3.69, 2.71, 7.6], "O44": [0.04, 0.7, 0.14], "O46": [3.77, 7.9, 1.56], "O47": [9.62, 1.21, 7.43], "O48": [9.36, 8.15, 10.12], "O50": [7.27, 8.2, 0.15], "O55": [4.33, 5.6, 2.08], "O58": [9.37, 10.09, 1.16], "O59": [2.92, 7.53, 6.99], "O60": [8.23, 7.63, 5.03], "O62": [3.75, 9.9, 6.68], "O63": [7.67, 10.34, 10.51], "O64": [10.68, 1.96, 9.79], "O67": [2.17, 5.98, 0.55], "O69": [6.78, 1.51, 6.76], "O74": [2.73, 8.85, 4.53], "O76": [2.71, 0.64, 3.16], "O77": [1.04, 9.27, 6.45], "O78": [2.65, 3.56, 5.3], "O80": [9.89, 10.84, 9.14], "O82": [5.15, -0.27, 9.13], "O83": [1.98, 6.37, 3.06], "O84": [5.38, 2.46, 11.3], "O85": [0.22, 10.8, 4.28], "O87": [2.27, 1.0, 6.22], "O88": [9.36, 4.33, 8.97], "O89": [9.98, 9.38, 4.5], "O90": [4.75, 8.95, 10.94], "Si94": [3.04, 6.48, 1.88], "Si95": [10.59, 0.83, 8.67], "Si100": [2.62, 8.86, 6.15], "Si102": [3.87, 9.25, 0.71], "Si104": [1.28, 1.59, 11.44], "Si105": [9.0, 8.94, 5.71], "Si107": [7.83, 8.7, 10.45], "Cu110": [0.59, 11.14, 5.98]}}, {"charge": "−2", "unpaired_electrons": 1, "carriers": "on or beside the defect", "lowest_of_the_charges_tried_at_fermi_levels": "above 1.77 eV and below 3.37 eV", "formation_energy_in_r2scan_ev": 10.16, "correction_included_in_hse06_ev": 0.41, "bonds_of_the_added_Cu": "O at 1.77, O at 1.90, O at 2.00, O at 2.14 Å", "atoms_with_most_spin": [{"atom": "Cu110", "spin": 0.75}, {"atom": "O85", "spin": 0.1, "from_the_added_atom_angstrom": 1.8, "bonds": "Cu at 1.77, La at 2.17, La at 2.42 Å"}], "unpaired_electrons_tried_in_either_method": [1], "starts": {"HSE06": 2, "r²SCAN": 17}, "largest_force_ev_per_angstrom": 0.02, "relaxed_positions_of_atoms_that_moved_over_0.15_angstrom": {"La7": [5.48, -0.05, 11.39], "La11": [11.48, 9.01, 8.49], "La16": [2.82, 0.36, 8.4], "O26": [7.83, 9.73, 6.53], "O28": [2.36, 9.62, 0.36], "O29": [12.04, 0.29, 7.99], "O32": [4.6, 1.82, 5.16], "O35": [11.86, 8.77, 2.13], "O36": [10.14, 8.52, 6.52], "O45": [4.96, 5.9, 8.19], "O46": [3.79, 7.9, 1.64], "O47": [9.59, 1.23, 7.36], "O50": [7.51, 8.33, 0.32], "O55": [4.35, 5.57, 2.03], "O59": [3.03, 7.44, 7.11], "O62": [3.89, 9.82, 6.75], "O68": [10.8, 6.25, 3.24], "O69": [6.78, 1.56, 6.72], "O73": [7.14, 5.18, 6.99], "O74": [2.89, 8.68, 4.62], "O77": [1.24, 9.23, 6.57], "O80": [9.95, 10.86, 9.06], "O82": [5.14, -0.22, 9.18], "O85": [0.48, 10.37, 4.2], "O87": [2.44, 0.87, 6.1], "O89": [9.3, 9.73, 4.2], "O90": [4.82, 8.9, 11.03], "Si94": [3.05, 6.48, 1.91], "Si95": [10.62, 0.85, 8.54], "Si100": [2.76, 8.76, 6.23], "Si105": [8.92, 9.03, 5.59], "Cu110": [0.68, 11.02, 5.84]}}, {"charge": "−3", "unpaired_electrons": 0, "carriers": "on or beside the defect", "lowest_of_the_charges_tried_at_fermi_levels": "above 3.37 eV", "formation_energy_in_r2scan_ev": 12.85, "correction_included_in_hse06_ev": 0.94, "bonds_of_the_added_Cu": "O at 1.81, O at 1.90 Å", "other_minima": [{"uncorrected_energy_over_this_in_hse06_ev": 0.2, "unpaired_electrons": 0}], "unpaired_electrons_tried_in_either_method": [0, 2], "starts": {"HSE06": 2, "r²SCAN": 15}, "largest_force_ev_per_angstrom": 0.016, "relaxed_positions_of_atoms_that_moved_over_0.15_angstrom": {"La1": [5.01, 4.25, 3.54], "La2": [4.65, 7.85, 8.94], "La3": [4.14, 10.38, 4.21], "La4": [0.49, 7.96, 4.15], "La5": [5.12, 3.24, 9.3], "La6": [7.43, 11.37, 8.06], "La7": [5.02, -0.08, 11.22], "La9": [8.47, 6.69, 7.97], "La10": [9.66, 0.79, 11.68], "La11": [11.19, 9.12, 8.34], "La12": [2.44, 4.97, 6.97], "La13": [11.65, 4.15, 9.91], "La14": [10.35, 8.21, 0.58], "La15": [6.24, 6.31, 0.41], "La16": [2.7, 0.21, 8.28], "La17": [12.32, 11.09, 2.26], "La19": [8.68, 3.19, 6.57], "La20": [7.73, 10.66, 2.49], "O21": [4.86, 10.26, 1.75], "O22": [6.51, 3.89, 1.61], "O23": [2.61, 7.41, 10.33], "O24": [6.02, 8.83, 4.2], "O26": [8.3, 9.45, 6.98], "O27": [0.63, 6.27, 5.95], "O28": [2.51, 9.7, 0.51], "O29": [11.87, 0.3, 7.99], "O30": [6.88, 7.43, 9.66], "O31": [4.37, 5.44, 10.74], "O32": [4.65, 2.25, 5.06], "O33": [2.67, 1.43, 0.69], "O34": [9.78, 3.27, 4.51], "O35": [11.83, 8.81, 2.04], "O36": [10.51, 8.56, 6.0], "O39": [3.16, 9.81, 9.75], "O40": [0.09, 4.31, 7.49], "O41": [1.98, 1.68, 9.92], "O42": [10.85, 6.7, 8.24], "O45": [4.87, 5.49, 8.16], "O46": [3.33, 8.18, 2.28], "O48": [9.25, 8.31, 9.87], "O49": [12.32, 9.02, 10.54], "O52": [7.01, 3.06, 4.53], "O53": [9.27, 1.29, 2.63], "O54": [2.02, 4.99, 9.7], "O55": [4.52, 5.94, 1.97], "O57": [11.71, 2.24, 3.03], "O58": [9.59, 10.38, 0.89], "O59": [3.06, 7.21, 7.33], "O61": [10.75, 5.63, 0.19], "O62": [4.15, 9.53, 7.11], "O63": [7.03, 10.0, 10.11], "O64": [10.71, 2.08, 9.66], "O66": [6.01, 7.17, 6.41], "O68": [10.93, 6.21, 3.26], "O69": [6.72, 1.67, 6.69], "O70": [6.29, 0.38, 4.39], "O72": [6.95, 4.64, 10.27], "O73": [7.07, 4.9, 6.93], "O74": [2.75, 8.63, 5.04], "O75": [7.63, 2.33, 9.37], "O77": [1.54, 9.32, 7.34], "O78": [2.26, 3.3, 5.36], "O80": [9.79, 11.02, 9.2], "O81": [7.05, 1.19, 0.87], "O82": [5.09, 0.65, 9.14], "O83": [2.15, 6.1, 3.31], "O84": [5.28, 2.3, 11.36], "O85": [0.52, 10.31, 4.17], "O87": [2.93, 0.64, 5.99], "O89": [8.94, 9.95, 4.28], "O90": [4.87, 8.17, 11.56], "Si91": [6.05, 2.47, 1.09], "Si95": [10.51, 0.92, 8.58], "Si97": [5.62, 5.58, 6.73], "Si100": [2.84, 8.65, 6.64], "Si102": [3.95, 9.11, 1.11], "Si103": [2.12, 8.95, 10.65], "Si107": [7.75, 8.58, 10.48], "Si108": [11.24, 5.72, 6.97], "Cu110": [0.3, 11.07, 5.8]}}]}